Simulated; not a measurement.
{"material": "amorphous SiO₂/largely crystalline HfO₂ with an oxide layer of 50% Ba and 50% Y", "family": "dipole layers between amorphous silica and largely crystalline hafnia", "design": {"dopant": "Y", "codopant": "Ba", "share": 50}, "added_cations_1e14_per_cm2": {"Ba": 3.63, "Y": 3.63}, "method": "Learned potentials made this structure. NEP89 quenched the two films, and PET-MAD relaxed them, and then, with every mass set to 25 u, melted the middle of the stack at 5000 K, held it at 3200 K for 4.5 ps, cooled it to 1400 K in 9 ps and then to 100 K, and relaxed it. r²SCAN at 500 eV (PAW, Γ point, dipole correction) then relaxed it for up to 12 steps, towards 0.12 eV/Å. Atoms tagged 0 stayed where the potentials put them, and those tagged 2 moved as one body. The undoped stacks' and crystalline oxides' values were calculated beforehand in the DFT code, with the same PAW files. A threshold shift is the vacuum step of a blank, which is the same stack with a layer of HfO₂, less this stack's.", "check_against_measurements": "This method missed its check: for six elements, differences between mean shifts were 0.32 V off, where 0.25 was allowed and predicting no change gives 0.44. That supports a large change's direction, and not its size. The other quantities are unchecked. No measured shift was compared for Ba. Measured with Y alone, in other stacks: −0.14 V for 0.1 nm of its oxide, and −0.22 V for 0.7 nm (Zheng et al., IEEE Transactions on Electron Devices, 2022).", "limits": "There is no silicon channel, gate metal or fixed charge, and the layer was put at the interface by hand. The potentials have no explicit long-range electrostatics. PET-MAD's energies favour large dipoles more than r²SCAN's do, so it probably exaggerates differences between layers. The slab's free faces can set its gap. The melt's height is fixed by an assumed volume for each oxide, which the added thickness mostly repeats.", "note": "This is one small glass. Its step scatters from glass to glass by 0.6 to 1.2 V, depending on the layer, so only the mean of many is a prediction. A state's shares are as the DFT code divides it among the atoms, and another division would give other shares.", "zero_of_the_shifts": "The blank only adds HfO₂ to HfO₂, which should shift nothing, yet its vacuum step lies 0.26 ± 0.05 V from that of the stack with no layer, for an unknown cause. So the zero of these shifts is unsure by about that much, and those from the blank were mostly more negative than the measured ones.", "threshold_shift_of_all_cells_V": {"mean": -1.091, "standard_error": 0.063, "cells": 128, "mean_from_the_stack_with_no_layer": -0.827}, "r2SCAN": {"vacuum_step_hafnia_less_silica_eV": -0.793, "slab_gap_eV": 3.902, "highest_filled_state_shares": {"Si": 0.0, "O": 0.93, "Hf": 0.05, "Ba": 0.01, "Y": 0.01}, "lowest_empty_state_shares": {"Si": 0.0, "O": 0.44, "Hf": 0.55, "Ba": 0.0, "Y": 0.0}, "threshold_shift_V": -1.289, "largest_force_left_eV_per_angstrom": 0.336, "dopants": {"Ba": {"effective_coordination_number": 5.85, "oxygen_bond_angstrom": 2.74, "share_of_its_oxygens_on_Si": 0.57, "share_of_its_oxygens_on_Hf": 0.61}, "Y": {"effective_coordination_number": 5.43, "oxygen_bond_angstrom": 2.25, "share_of_its_oxygens_on_Si": 0.31, "share_of_its_oxygens_on_Hf": 0.88}}, "Si_O_Si_bridges": 41, "oxygens_on_one_Si": 14, "O_O_bonds": 0}, "structure_from_the_learned_potentials": {"cell_angstrom": [10.5, 10.5, 29.0], "elements": "Si Si Si O O Si O Si O O O O O Si O Si O Si O O O Si O O Si O O O O O Si Si Si O Si Si O Si O O O O Si O Si O O O O O Si Si O O O Si Si O O O Si O O Si O O O O O O O O Hf O O O Hf O O O O O O O O O O O Hf Hf O O O O Hf O Hf Hf Hf Hf Hf O O O O Hf O Hf O Hf Hf O O O O Hf O O Hf O Hf Hf Hf O O Hf Hf O Hf Hf O O O O Hf O O O O O O O O O O O Ba Ba O O O Y Ba Y O Y Ba O O O Y O", "tags": "100000100111101010100010000011111100110000011010001111111110111101101000122212212212222111111221112121211212122211211122211221112212212111221221111111111111111111", "positions_angstrom": [[2.809, 5.704, 11.202], [4.351, 6.326, 8.619], [2.448, 8.462, 7.77], [2.838, 4.144, 5.93], [7.627, 9.33, 5.072], [5.653, 1.527, 7.52], [5.292, 0.603, 8.77], [7.677, 0.293, 5.767], [6.146, 0.677, 6.2], [1.848, 1.894, 12.296], [7.258, 0.807, 13.395], [1.216, 2.596, 9.721], [3.984, 6.339, 10.21], [7.079, 5.138, 5.873], [8.958, 0.183, 11.681], [1.261, 4.443, 6.18], [9.749, 4.367, 9.855], [0.442, 7.311, 6.121], [4.632, 9.375, 10.664], [1.574, 8.473, 6.387], [0.241, 3.421, 5.379], [9.214, 2.897, 5.695], [10.216, 6.874, 10.323], [8.537, 1.519, 5.036], [8.112, 7.9, 5.702], [5.745, 7.101, 8.461], [7.882, 7.853, 7.323], [10.353, 6.924, 7.572], [1.752, 5.071, 10.181], [1.854, 9.221, 12.899], [10.451, 7.809, 9.027], [9.728, 0.033, 10.258], [9.14, 5.67, 10.598], [3.988, 4.216, 15.624], [7.291, 6.694, 8.313], [4.309, 4.074, 6.609], [4.931, 10.328, 13.202], [8.738, 1.254, 12.961], [3.362, 9.729, 8.118], [4.557, 2.524, 6.921], [8.149, 4.062, 5.311], [8.451, 0.153, 7.185], [8.473, 1.536, 8.053], [9.52, 9.12, 9.46], [4.081, 10.349, 9.484], [7.405, 5.312, 7.464], [1.459, 8.351, 9.045], [3.285, 7.091, 7.685], [7.002, 2.208, 8.123], [9.685, 7.836, 5.268], [5.189, 9.029, 12.191], [2.605, 7.83, 13.266], [7.835, 6.309, 9.785], [3.551, 4.676, 12.173], [2.023, 6.772, 12.148], [8.839, 7.435, 16.07], [1.781, 1.485, 10.741], [9.126, 1.274, 9.465], [0.786, 0.204, 10.584], [4.376, 4.826, 8.043], [5.736, 1.074, 13.896], [8.743, 5.573, 12.14], [4.212, 7.888, 12.881], [0.781, 4.092, 9.36], [0.984, 4.418, 7.8], [3.197, 0.988, 10.183], [2.486, 1.651, 14.925], [9.368, 2.627, 7.293], [6.961, 4.462, 14.643], [7.318, 6.586, 5.138], [1.026, 5.926, 5.542], [5.529, 4.662, 5.683], [0.604, 9.82, 19.75], [3.829, 6.273, 22.141], [6.316, 1.026, 23.9], [3.829, 9.772, 22.143], [6.025, 2.734, 19.567], [6.358, 6.273, 21.944], [1.111, 6.269, 21.965], [5.105, 2.549, 13.636], [6.315, 4.524, 23.898], [3.516, 1.019, 23.961], [5.322, 0.927, 20.216], [8.756, 8.02, 23.964], [1.07, 4.519, 23.921], [6.316, 8.029, 23.894], [9.085, 2.766, 22.149], [7.443, 7.779, 20.075], [3.913, 9.588, 19.364], [5.984, 6.305, 19.699], [4.921, 8.077, 20.359], [10.19, 5.512, 19.153], [4.991, 6.368, 18.052], [6.358, 9.78, 21.94], [2.367, 6.27, 23.544], [10.373, 7.871, 20.272], [1.476, 6.343, 19.722], [9.051, 3.864, 18.293], [10.203, 1.017, 22.444], [7.12, 9.734, 19.905], [7.608, 9.771, 23.528], [2.259, 8.35, 19.56], [1.112, 9.771, 21.963], [5.636, 3.287, 17.685], [7.713, 5.331, 19.164], [2.367, 2.768, 23.544], [1.262, 9.929, 15.496], [10.2, 4.517, 22.446], [8.324, 8.778, 15.348], [7.608, 6.27, 23.531], [2.367, 9.77, 23.545], [9.085, 9.768, 22.147], [0.772, 10.235, 17.868], [2.94, 2.575, 18.229], [6.36, 2.769, 21.941], [1.636, 2.505, 19.791], [5.93, 9.636, 18.418], [8.906, 3.605, 16.348], [7.608, 2.767, 23.53], [3.516, 8.02, 23.96], [4.947, 4.522, 22.425], [5.728, 3.285, 15.6], [8.93, 7.121, 18.905], [1.113, 2.764, 21.962], [3.831, 2.771, 22.145], [1.367, 0.409, 13.832], [9.185, 4.328, 14.413], [5.866, 1.15, 15.536], [4.946, 8.024, 22.422], [4.948, 1.022, 22.424], [2.496, 0.514, 19.756], [1.072, 8.021, 23.921], [8.754, 4.517, 23.962], [5.163, 4.48, 20.247], [10.201, 8.02, 22.446], [7.893, 2.422, 19.11], [0.024, 1.108, 20.426], [0.606, 4.106, 14.316], [1.072, 1.022, 23.921], [8.758, 1.016, 23.963], [2.216, 4.503, 19.982], [9.086, 6.269, 22.152], [3.514, 4.521, 23.959], [0.219, 2.859, 18.484], [10.08, 7.67, 17.149], [7.725, 7.031, 17.186], [5.591, 8.305, 16.197], [9.106, 8.201, 12.892], [6.615, 8.327, 12.256], [9.866, 0.652, 13.979], [3.507, 9.504, 17.388], [2.637, 3.566, 13.88], [6.035, 5.565, 12.461], [2.418, 0.868, 16.947], [8.895, 9.68, 19.064], [3.602, 4.643, 17.813], [9.061, 0.417, 16.669], [8.843, 2.838, 12.968], [2.513, 7.409, 14.808], [2.097, 6.245, 17.846], [1.732, 8.154, 16.723], [9.213, 6.349, 14.93]]}, "structure_after_r2SCAN": {"cell_angstrom": [10.5, 10.5, 29.0], "elements": "Si Si Si O O Si O Si O O O O O Si O Si O Si O O O Si O O Si O O O O O Si Si Si O Si Si O Si O O O O Si O Si O O O O O Si Si O O O Si Si O O O Si O O Si O O O O O O O O Hf O O O Hf O O O O O O O O O O O Hf Hf O O O O Hf O Hf Hf Hf Hf Hf O O O O Hf O Hf O Hf Hf O O O O Hf O O Hf O Hf Hf Hf O O Hf Hf O Hf Hf O O O O Hf O O O O O O O O O O O Ba Ba O O O Y Ba Y O Y Ba O O O Y O", "tags": "100000100111101010100010000011111100110000011010001111111110111101101000122212212212222111111221112121211212122211211122211221112212212111221221111111111111111111", "positions_angstrom": [[2.832, 5.506, 11.158], [4.351, 6.326, 8.619], [2.448, 8.462, 7.77], [2.838, 4.144, 5.93], [7.627, 9.33, 5.072], [5.653, 1.527, 7.52], [5.249, 0.666, 8.798], [7.677, 0.293, 5.767], [6.146, 0.677, 6.2], [1.782, 1.907, 12.163], [7.398, 0.494, 13.84], [1.172, 2.381, 9.511], [3.949, 6.231, 10.177], [7.079, 5.138, 5.873], [8.628, 0.015, 11.608], [1.261, 4.443, 6.18], [9.735, 4.226, 9.756], [0.442, 7.311, 6.121], [4.742, 9.209, 10.482], [1.574, 8.473, 6.387], [0.241, 3.421, 5.379], [9.214, 2.897, 5.695], [10.293, 6.738, 10.272], [8.537, 1.519, 5.036], [8.112, 7.9, 5.702], [5.745, 7.101, 8.461], [7.882, 7.853, 7.323], [10.353, 6.924, 7.572], [1.757, 4.795, 10.217], [2.17, 9.08, 12.646], [10.464, 7.76, 9.034], [9.576, -0.064, 10.289], [9.188, 5.549, 10.509], [4.072, 3.942, 15.418], [7.291, 6.694, 8.313], [4.309, 4.074, 6.609], [5.132, 10.074, 12.949], [8.679, 0.985, 12.979], [3.362, 9.729, 8.118], [4.557, 2.524, 6.921], [8.149, 4.062, 5.311], [8.451, 0.153, 7.185], [8.473, 1.536, 8.053], [9.474, 9.016, 9.48], [4.098, 10.285, 9.472], [7.405, 5.312, 7.464], [1.448, 8.364, 9.041], [3.285, 7.091, 7.685], [7.002, 2.208, 8.123], [9.685, 7.836, 5.268], [5.35, 8.769, 11.961], [2.804, 7.657, 13.084], [7.893, 6.258, 9.743], [3.624, 4.477, 12.087], [2.056, 6.579, 12.092], [9.022, 7.189, 15.894], [1.684, 1.368, 10.664], [9.104, 1.21, 9.46], [0.607, 0.134, 10.748], [4.376, 4.826, 8.043], [5.774, 0.755, 13.848], [8.807, 5.359, 12.039], [4.39, 7.611, 12.633], [0.772, 3.926, 9.306], [0.984, 4.418, 7.8], [3.104, 0.765, 10.238], [2.589, 1.47, 14.611], [9.368, 2.627, 7.293], [6.958, 4.404, 14.502], [7.318, 6.586, 5.138], [1.026, 5.926, 5.542], [5.529, 4.662, 5.683], [0.877, 9.384, 19.456], [4.046, 5.801, 21.834], [6.534, 0.555, 23.594], [4.046, 9.301, 21.836], [6.232, 2.293, 19.289], [6.576, 5.802, 21.637], [1.329, 5.797, 21.658], [5.478, 2.283, 13.408], [6.533, 4.053, 23.591], [3.734, 0.547, 23.654], [5.586, 0.463, 19.907], [8.973, 7.549, 23.657], [1.288, 4.048, 23.614], [6.533, 7.558, 23.587], [9.303, 2.294, 21.842], [7.656, 7.373, 19.837], [4.154, 9.143, 19.104], [6.202, 5.875, 19.414], [5.102, 7.587, 20.063], [10.391, 5.108, 18.856], [5.207, 5.907, 17.77], [6.575, 9.308, 21.633], [2.585, 5.798, 23.237], [10.616, 7.433, 19.993], [1.668, 5.908, 19.43], [9.204, 3.488, 18.015], [10.421, 0.546, 22.137], [7.38, 9.329, 19.616], [7.826, 9.299, 23.222], [2.476, 7.921, 19.251], [1.33, 9.299, 21.656], [5.793, 2.876, 17.425], [7.925, 4.927, 18.893], [2.585, 2.297, 23.237], [1.511, 9.68, 15.208], [10.418, 4.046, 22.14], [8.509, 8.553, 15.226], [7.826, 5.799, 23.224], [2.585, 9.298, 23.238], [9.302, 9.297, 21.84], [1.2, 9.927, 17.616], [3.098, 2.119, 17.91], [6.578, 2.297, 21.634], [1.812, 2.017, 19.458], [6.183, 9.139, 18.156], [8.923, 3.24, 16.081], [7.826, 2.296, 23.223], [3.733, 7.548, 23.653], [5.164, 4.051, 22.118], [5.793, 3.061, 15.364], [9.144, 6.738, 18.669], [1.33, 2.293, 21.655], [4.049, 2.3, 21.838], [1.491, 0.204, 13.561], [9.152, 4.124, 14.229], [5.349, 0.829, 15.416], [5.163, 7.552, 22.116], [5.166, 0.551, 22.117], [2.78, 0.083, 19.586], [1.289, 7.55, 23.614], [8.972, 4.045, 23.655], [5.358, 4.042, 19.945], [10.419, 7.549, 22.139], [8.084, 1.997, 18.81], [0.234, 0.654, 20.11], [0.566, 3.943, 14.157], [1.29, 0.55, 23.614], [8.976, 0.545, 23.656], [2.396, 4.047, 19.647], [9.303, 5.798, 21.845], [3.732, 4.05, 23.652], [0.346, 2.469, 18.215], [10.296, 7.358, 16.932], [7.924, 6.702, 16.986], [5.761, 7.77, 15.936], [9.191, 7.997, 12.78], [6.771, 8.07, 11.976], [9.988, 0.377, 13.722], [3.794, 9.031, 17.129], [2.556, 3.45, 13.755], [6.115, 5.156, 12.192], [2.987, 0.492, 16.497], [9.159, 9.232, 18.771], [3.759, 4.227, 17.658], [9.503, 0.16, 16.496], [8.717, 2.566, 12.889], [2.79, 7.228, 14.623], [2.294, 5.857, 17.559], [1.951, 7.857, 16.529], [9.316, 6.134, 14.715]]}, "run_times": ["melt and quench of 2 cells with the learned potential PET-MAD, 64 runs (162 atoms): 2,029 to 4,530 s each on 4 vCPUs (AMD EPYC, Intel Xeon).", "r²SCAN relaxation, 128 runs (162 atoms): 105 to 1,453 s each on 16 vCPUs (AMD EPYC, Intel Xeon).", "HSE06 single point, 4 runs (162 atoms): 361 to 460 s each on 16 vCPUs (AMD EPYC)."]}